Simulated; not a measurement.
{"formula": "Zn3BeSe4", "space_group": "I-42m", "property": "Seebeck coefficient against doping and temperature", "of": {"carriers": "holes"}, "method": {"name": "Boltzmann equation at a constant relaxation time, on r²SCAN's bands with spin–orbit coupling", "program": "The DFT code and BoltzTraP2 26.3.1"}, "notes": ["BoltzTraP2 interpolated the bands from 133 k-points that symmetry leaves distinct, and misses further points near the edges by about 1 meV.", "Each mass is that of one parabolic band with as many holes and the same conductivity or Seebeck coefficient.", "The values without an axis are for grains of all orientations side by side.", "While one sign of carrier conducts, the coefficient depends on how the relaxation time changes with energy, and not on its length. The second set of values has scattering in proportion to the density of states, which in doped crystals missed measurements by more, nearly always falling short, and sometimes had the wrong sign.", "Doping only moves the Fermi level in the static crystal's bands, which is crude at 10²¹ per cm³. Phonon drag and polarons are left out, and whether the crystal can be so doped or so heated isn't calculated.", "The remaining notes are on the crystal's structure and ground state.", "The gap in r²SCAN is typically 20 to 30% too narrow, by our tests."], "caution": "Some of these results are doubtful; see the notes after them.", "structure": {"cell": {"a": 5.542, "c": 11.049}, "sites": [["Zn", "2a", 0, 0, 0], ["Zn", "4d", 0, 0.5, 0.25], ["Be", "2b", 0, 0, 0.5], ["Se", "8i", 0.2342, 0.2342, 0.3815]], "relaxed_in": "r²SCAN", "starting_structure": "a calculated one from the Alexandria database"}, "values": {"net_doping_per_cm3": [1e+18, 1e+19, 1e+20, 1e+21], "seebeck_coefficient_microvolt_per_K": {"300 K": [497, 305, 137, 46], "600 K": [609, 412, 225, 92], "900 K": [677, 480, 288, 133]}, "seebeck_coefficient_with_scattering_by_density_of_states_microvolt_per_K": {"300 K": [395, 214, 84, 17], "600 K": [523, 328, 153, 41], "900 K": [591, 394, 206, 66]}, "seebeck_coefficient_by_axis_microvolt_per_K": {"a": {"300 K": [494, 303, 137, 46], "600 K": [608, 411, 225, 91], "900 K": [677, 479, 288, 132]}, "c": {"300 K": [503, 309, 137, 46], "600 K": [610, 412, 225, 93], "900 K": [678, 480, 288, 134]}}, "conductivity_over_relaxation_time_1e18_per_ohm_m_s": {"300 K": [0.04, 0.39, 3.8, 32], "600 K": [0.037, 0.36, 3.6, 31], "900 K": [0.034, 0.34, 3.4, 31]}, "conductivity_over_relaxation_time_by_axis_1e18_per_ohm_m_s": {"a": {"300 K": [0.04, 0.4, 3.8, 32], "600 K": [0.037, 0.37, 3.6, 31], "900 K": [0.034, 0.34, 3.4, 31]}, "c": {"300 K": [0.039, 0.39, 3.8, 32], "600 K": [0.036, 0.36, 3.6, 31], "900 K": [0.034, 0.34, 3.4, 31]}}, "fermi_level_below_the_valence_band_top_eV": {"300 K": [-0.07, -0.01, 0.08, 0.28], "600 K": [-0.22, -0.1, 0.04, 0.27], "900 K": [-0.39, -0.21, -0.02, 0.24]}, "conductivity_mass_in_electron_masses": {"300 K": [0.71, 0.72, 0.75, 0.88], "600 K": [0.77, 0.77, 0.79, 0.9], "900 K": [0.82, 0.82, 0.83, 0.91]}, "seebeck_mass_in_electron_masses": {"300 K": [1.0, 1.1, 1.2, 1.5], "600 K": [1.2, 1.2, 1.3, 1.6], "900 K": [1.4, 1.4, 1.4, 1.7]}, "highest_power_factor_over_relaxation_time_1e10_W_per_m_K2_s": {"300 K": 7.2, "600 K": 27, "900 K": 54}, "doping_at_that_power_factor_per_cm3": {"300 K": 2e+20, "600 K": 1e+21, "900 K": 1e+21}, "seebeck_coefficient_at_that_power_factor_microvolt_per_K": {"300 K": 109, "600 K": 92, "900 K": 133}, "with_a_coefficient_of_at_least_100_microvolt_per_K": {"highest_power_factor_over_relaxation_time_1e10_W_per_m_K2_s": {"600 K": 26}, "doping_at_that_power_factor_per_cm3": {"600 K": 8e+20}, "seebeck_coefficient_at_that_power_factor_microvolt_per_K": {"600 K": 101}}, "gap_of_these_bands_eV": 2.34}, "ground_state": {"method": "r²SCAN", "program": "dft", "energy_above_hull_meV_per_atom": 10, "magnetic_order": "none"}, "notes_on_the_results": {"notes": ["The bands have a gap of 2.34 eV, against a gap of 2.47 eV without spin–orbit coupling.", "Within 0.3 eV of their top, the valence bands have maxima at Γ (one valley) and at Γ (one valley, 0.03 eV lower).", "The highest power factor is sought among the dopings of 10¹⁷ to 10²¹ per cm³ that give the coefficient the carriers' own sign, and leave the Fermi level within 0.5 eV of the gap. At 600 and 900 K it is still rising at one of those limits. At 600 K its coefficient is under 100 μV/K in size, so the carriers' own conduction of heat would leave a poor thermoelectric."], "on_the_method": {"known_error": "In our only tests with gaps over 1 eV in r²SCAN, on three oxides and TiCoSb, whose gaps reach 2.2 eV, it fell short of all 14 measured coefficients, typically by a third."}}, "run_times": {"this_property": ["r²SCAN+SOC single point with band energies, 3 runs (8 atoms, 75 k-points): from 15 s (bands at 30 k-points) to 35 s (bands at 78 k-points) on 16 vCPUs (AMD EPYC), summing to 70 s.", "r²SCAN+SOC single point with band energies (8 atoms, 75 k-points, bands at 3 k-points): 27 s on 4 vCPUs (AMD EPYC).", "BoltzTraP2, band interpolation and Boltzmann transport (8 atoms, 12 bands, 133 irreducible k-points): 10 s on 4 vCPUs (Intel Xeon).", "BoltzTraP2, band interpolation and search for valleys (8 atoms, 12 bands, 133 irreducible k-points): 8 s on 4 vCPUs (Intel Xeon).", "Together these used 22 vCPU-minutes."]}}